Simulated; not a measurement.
{"formula": "EuZrS3", "space_group": "Pnma", "property": "magnetic ground state among collinear orders", "method": {"name": "r²SCAN", "program": "dft", "known_error": "On compounds whose moments are Eu's in our tests, it told rightly whether a magnet has a net moment or is an antiferromagnet in 40 of 65, gave a net moment to 25 of the 51 antiferromagnets, and gave moments to all 6 that have no magnetic order. Its competing phases and elements may have used one too. Put on one zero, their energies agreed within 0.13 meV per atom in nine of ten, but about one magnetic run in fifty ended in another state."}, "notes": ["The moments are spins alone, and a site's is that within a sphere whose radius is about 0.4 of its atom's shortest bond.", "A label such as S1 counts that element's sites, in the structure's order.", "r²SCAN can make the volume of a compound of divalent Eu 5% too small.", "r²SCAN can choose the wrong magnetic order in a metal."], "caution": "Some of these results are doubtful; see the notes after them.", "values": {"magnetic_order": "antiferromagnetic", "kind_of_order_is_decided_in_this_method": false, "net_moment_μB_per_formula_unit": 0.0, "site_moments_μB": {"Eu": [6.75, -6.75], "S1": [0.03, -0.03]}, "list_of_orders": [{"order": "the ground state's order (spins opposed in none of the Eu–Eu pairs at 4.66 Å, all at 5.41 Å and none at 6.02 Å)", "energy_meV_per_magnetic_atom": -2.6}, {"order": "spins opposed in half of the Eu–Eu pairs at 4.66 Å, none at 5.41 Å and half at 6.02 Å", "energy_meV_per_magnetic_atom": -1.0}, {"order": "spins opposed in half of the Eu–Eu pairs at 4.66 Å, half at 5.41 Å and half at 6.02 Å", "energy_meV_per_magnetic_atom": -0.6}, {"order": "spins opposed in half of the Eu–Eu pairs at 4.66 Å, all at 5.41 Å and half at 6.02 Å", "energy_meV_per_magnetic_atom": -0.3}, {"order": "spins opposed in all of the Eu–Eu pairs at 4.66 Å, none at 5.41 Å and all at 6.02 Å", "energy_meV_per_magnetic_atom": -0.1}, {"order": "parallel spins", "energy_meV_per_magnetic_atom": 0}]}, "structure": {"cell": {"a": 8.501, "b": 3.81, "c": 13.685}, "sites": [["Eu", "4c", 0.0638, 0.25, 0.1805], ["Zr", "4c", 0.3243, 0.25, 0.9463], ["S", "4c", 0.2024, 0.25, 0.7826], ["S", "4c", 0.341, 0.25, 0.5202], ["S", "4c", 0.4882, 0.25, 0.1081]], "relaxed_in": "r²SCAN", "starting_structure": "a measured one from the Crystallography Open Database"}, "ground_state": {"method": "r²SCAN", "program": "dft", "energy_above_hull_meV_per_atom": 0}, "notes_on_the_results": {"notes": ["By their coarse meshes of k-points, the list's energies can be several meV off.", "The magnetic order is undecided, since the lowest states are too close to rank with confidence. One of them has a net moment of 3.5 μB per formula unit, and the values are for another. Spins are parallel out to 4.66 Å, and opposed in all of the Eu–Eu pairs at 5.41 Å and in none at 6.02 Å. The spins form alternating (100) layers, 1.1 to 3.2 Å apart. The pairs that S bridges at over 140° are Eu–S–Eu at 6.02 Å (162°), all parallel.", "This is the lowest state found from ten collinear starts. The list's distances and energies, per Eu, are from rougher runs with fewer k-points, on the structure relaxed from parallel spins. With the full k-points, and relaxed only where that promised a gain, this state lies 1.9 meV per Eu below parallel spins. Relaxing this order promised next to no gain, so its structure is the one to which the parallel start relaxed. The list leaves out further states, from +0.5 up.", "r²SCAN puts europium's filled 4f states too high, which often closes a gap. In that functional the crystal's electrons nearly fill whole bands, so the real one may well be a semiconductor."]}}